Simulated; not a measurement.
{"formula": "HfZrSi2O8", "space_group": "I-4m2", "property": "phonon spectrum", "method": {"name": "harmonic phonons by finite displacements in r²SCAN", "program": "The DFT code for the forces and phonopy 4.13 for the interpolation, with our own scripts for the force constants and sums", "known_error": "In our tests of r²SCAN on insulators without moments, the highest optical frequency at Γ, without any longitudinal shift, was typically 1.3% from the measured one (91 crystals) and the entropy at 298 K 1.2% (62), with nine in ten within about 6 and 4%, but one soft polar mode was 30% too low."}, "notes": ["The force constants are from frozen waves at 4 distinct wavevectors, on a superlattice that is at least 11 Å across.", "The LO–TO splitting is from Born charges and ε∞ found by perturbation theory with r²SCAN.", "The optical frequencies at Γ are without the shift of the longitudinal modes.", "The sums over the modes are given whether or not the crystal survives to each temperature, and leave out anharmonicity and thermal expansion.", "An instability between the calculated wavevectors could be missed, as could a weak one to a uniform strain.", "The Debye temperature is that of a Debye spectrum with the same mean frequency, and can lie far from the usual one, which rests on the sound waves.", "The dispersion's lines are in the reciprocal axes of the conventional cell, and run from Γ up to the wave that doubles the primitive cell. A point with * is interpolated, which is least sure for the lowest branches, and can make a real mode imaginary. At ζ = 0 the longitudinal modes have their shift for that direction.", "Wavevectors q are in the reciprocal axes of the conventional cell.", "The values leave out spin–orbit coupling.", "The remaining notes are on the crystal's structure and ground state.", "The gap in r²SCAN is typically 20 to 30% too narrow, by our tests."], "values": {"has_imaginary_modes": false, "highest_frequency_cm-1": 1113, "optical_frequencies_at_gamma_cm-1": [141, 179, 185, 185, 209, 209, 256, 262, 262, 267, 313, 347, 347, 376, 376, 392, 410, 429, 429, 439, 544, 544, 566, 599, 636, 873, 873, 929, 929, 945, 975, 983, 1018], "highest_longitudinal_frequency_at_gamma_cm-1": 1105, "frequencies_at_zone_boundary_cm-1": {"q = (0, 0, 1)": [89, 89, 137, 184, 186, 186, 259, 259, 262, 268, 272, 272, 308, 314, 333, 344, 344, 353, 354, 354, 422, 422, 521, 524, 558, 558, 627, 628, 869, 869, 937, 937, 944, 947, 1059, 1065], "q = (1/2, 0, 1/2)": [104, 141, 153, 161, 185, 189, 201, 224, 251, 258, 265, 280, 312, 321, 345, 348, 359, 360, 382, 388, 465, 470, 487, 506, 518, 518, 640, 675, 879, 918, 922, 924, 953, 966, 991, 1093], "q = (1/2, 1/2, 0)": [114, 139, 149, 173, 177, 224, 231, 235, 248, 250, 255, 262, 322, 327, 331, 335, 352, 355, 357, 365, 483, 488, 499, 508, 532, 534, 627, 632, 902, 907, 940, 946, 998, 1002, 1005, 1006]}, "dispersion_cm-1": {"(ζ, 0, 0)": {"ζ = 0": [0, 0, 0, 141, 179, 185, 187, 209, 210, 256, 262, 267, 313, 329, 347, 356, 376, 392, 409, 410, 429, 439, 462, 544, 544, 566, 599, 636, 873, 929, 929, 945, 975, 983, 1018, 1032], "ζ = 1/2*": [70, 102, 158, 164, 170, 210, 210, 238, 239, 252, 268, 283, 309, 311, 339, 345, 348, 365, 367, 378, 430, 479, 496, 523, 548, 553, 619, 638, 871, 924, 932, 940, 954, 992, 1019, 1048], "ζ = 1": [89, 89, 137, 184, 186, 186, 259, 259, 262, 268, 272, 272, 308, 314, 333, 344, 344, 353, 354, 354, 422, 422, 521, 524, 558, 558, 627, 628, 869, 869, 937, 937, 944, 947, 1059, 1065]}, "(ζ, ζ, 0)": {"ζ = 0": [0, 0, 0, 141, 179, 185, 187, 209, 210, 256, 262, 267, 313, 329, 347, 356, 376, 392, 409, 410, 429, 439, 462, 544, 544, 566, 599, 636, 873, 929, 929, 945, 975, 983, 1018, 1032], "ζ = 1/4*": [76, 96, 121, 157, 164, 197, 207, 224, 226, 250, 267, 273, 312, 324, 343, 344, 360, 375, 376, 393, 457, 474, 482, 519, 532, 561, 614, 636, 881, 924, 929, 963, 968, 988, 1012, 1029], "ζ = 1/2": [114, 139, 149, 173, 177, 224, 231, 235, 248, 250, 255, 262, 322, 327, 331, 335, 352, 355, 357, 365, 483, 488, 499, 508, 532, 534, 627, 632, 902, 907, 940, 946, 998, 1002, 1005, 1006]}, "(0, 0, ζ)": {"ζ = 0": [0, 0, 0, 141, 180, 185, 185, 209, 209, 256, 262, 262, 267, 347, 347, 376, 376, 391, 410, 429, 429, 439, 446, 544, 544, 566, 636, 644, 873, 873, 929, 929, 945, 975, 1018, 1105], "ζ = 1/2*": [99, 99, 158, 158, 171, 178, 200, 200, 234, 274, 276, 276, 284, 338, 338, 340, 378, 379, 389, 389, 462, 462, 463, 516, 516, 523, 638, 674, 880, 880, 925, 925, 947, 957, 998, 1113], "ζ = 1": [89, 89, 137, 184, 186, 186, 259, 259, 262, 268, 272, 272, 308, 314, 333, 344, 344, 353, 354, 354, 422, 422, 521, 524, 558, 558, 627, 628, 869, 869, 937, 937, 944, 947, 1059, 1065]}}, "density_of_states": {"bin_width_cm-1": 100, "percent_of_modes": [2, 14, 18, 21, 8, 9, 6, 0, 4, 14, 4, 0]}, "mean_frequency_cm-1": 476, "mean_frequency_by_element_cm-1": {"Hf": 166, "Zr": 242, "Si": 602, "O": 512}, "debye_temperature_of_the_mean_frequency_K": 912, "widest_gap_cm-1": 194, "branch_groups": [{"branches": 26, "range_cm-1": [0, 566], "kinetic_energy_percent": {"O": 65, "Si": 13, "Hf": 11, "Zr": 11}}, {"branches": 2, "range_cm-1": [599, 675], "kinetic_energy_percent": {"O": 67, "Si": 31}}, {"branches": 8, "range_cm-1": [869, 1113], "kinetic_energy_percent": {"O": 73, "Si": 27}}], "zero_point_energy_meV_per_atom": 88.5, "vibrational_free_energy_meV_per_atom": {"50 K": 88, "100 K": 88, "200 K": 82, "298 K": 70, "600 K": 1, "1000 K": -142}, "vibrational_entropy_J_per_K_mol_atoms": {"50 K": 0.5, "100 K": 2.7, "200 K": 8.9, "298 K": 14.7, "600 K": 28.3, "1000 K": 40.0}, "isochoric_heat_capacity_J_per_K_mol_atoms": {"50 K": 1.4, "100 K": 5.6, "200 K": 12.5, "298 K": 16.5, "600 K": 21.8, "1000 K": 23.7}, "isochoric_specific_heat_at_298_K_J_per_g_K": 0.437, "mean_on_site_force_constant_N_per_m": {"Hf": 372, "Zr": 378, "Si": 744, "O": 321}, "rms_displacement_along_one_axis_at_298_K_Å": {"Hf": 0.051, "Zr": 0.051, "Si": 0.053, "O": 0.072}, "rms_displacement_along_one_axis_at_0_K_Å": {"Hf": 0.026, "Zr": 0.03, "Si": 0.038, "O": 0.053}, "rms_displacement_by_axis_at_298_K_Å": {"Hf": {"c": 0.049, "perpendicular to c": 0.051}, "Zr": {"c": 0.049, "perpendicular to c": 0.052}, "Si": {"c": 0.046, "perpendicular to c": 0.056}, "O": {"c": 0.063, "perpendicular to c": 0.076}}}, "measured": ["Measured on HfZr(SiO4)2 (alloy, I41/amd): highest zone-centre phonon 1014 cm⁻¹ (Raman spectroscopy)."], "structure": {"cell": {"a": 6.603, "c": 5.98}, "sites": [["Hf", "2a", 0, 0, 0], ["Zr", "2c", 0, 0.5, 0.25], ["Si", "2b", 0, 0, 0.5], ["Si", "2d", 0, 0.5, 0.75], ["O", "8i", 0.1836, 0, 0.6804], ["O", "8i", 0.315, 0, 0.0712]], "relaxed_in": "r²SCAN", "starting_structure": "a calculated one from the Alexandria database"}, "ground_state": {"method": "r²SCAN", "program": "dft", "energy_above_hull_meV_per_atom": 0, "magnetic_order": "none"}, "notes_on_the_results": {"notes": ["The zone's boundary is listed only where a wave doubles the cell. The softest mode there has 56% of its kinetic energy on Hf, 20% on Zr and 15% on O, and moves the atoms mostly perpendicular to c. Hf moves furthest."]}, "run_times": {"this_property": ["r²SCAN single point, 55 runs: from 7 s (12 atoms, 4×4×4 k-mesh) to 26 s (24 atoms, 32 k-points) on 4 vCPUs (AMD EPYC), summing to 16 min.", "r²SCAN DFPT permittivity and Born charges with their ground state (12 atoms, 4×4×4 k-mesh, further k-points of its own for the field's response): 15 s on 4 vCPUs (AMD EPYC).", "phonopy, phonon spectrum and thermal properties from given force constants (12 atoms): 4 s on 4 vCPUs (AMD EPYC).", "phonopy, phonon density of states from given force constants (12 atoms): 3 s on 4 vCPUs (AMD EPYC).", "phonopy, phonon dispersion from given force constants (12 atoms): 2 s on 4 vCPUs (AMD EPYC).", "Together these used 67 vCPU-minutes."]}}